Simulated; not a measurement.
{"formula": "Rb3Bi2ScS6", "space_group": "C2/m", "property": "electric field gradients and quadrupole couplings", "method": {"name": "r²SCAN+rVV10", "program": "dft", "known_error": "In our tests on 74 crystals, 83 quadrupole couplings of various elements lay typically 10% from the measured ones, and within 25% four times in five, though small ones can be far off."}, "notes": ["The gradients are for atoms at rest. Vzz is the tensor's principal value of largest size. A coupling is the size of eQVzz/h, for the isotope's tabulated quadrupole moment Q (Stone, IAEA, INDC(NDS)-0833, 2021, and for Bi arXiv:2503.19488). A site's number counts its element's sites in the structure's order. The gradients are calculated with harder PAW data than usual, which can change the gradients at elements other than Bi by about a tenth.", "Spin–orbit coupling is left out, which can move the gradients at and beside Bi. In our tests it moved some heavy elements' by next to nothing, and Bi's in Bi₂Se₃ by over half.", "The remaining notes are on the crystal's structure and ground state.", "Without spin–orbit coupling, the gap in r²SCAN+rVV10 of a compound of Pb, Bi or Po can be far wider than the real one, as it is in PbTe and Bi₂Te₃.", "With spin–orbit coupling a gap in r²SCAN+rVV10 is usually too narrow, so it needn't be nearer the real one than the gap without."], "values": {"sites": {"Rb1": {"Vzz_1e21_V_per_m2": -6.87, "asymmetry": 0.06, "isotope": "87Rb", "quadrupole_coupling_size_MHz": 22.2, "highest_NQR_line_MHz": 11.1}, "Rb2": {"Vzz_1e21_V_per_m2": -6.6, "asymmetry": 0.06, "isotope": "87Rb", "quadrupole_coupling_size_MHz": 21.3, "highest_NQR_line_MHz": 10.7}, "Bi": {"Vzz_1e21_V_per_m2": -0.92, "asymmetry": 0.17, "Vzz_axis": "at 53° to its shortest bond (to S)", "isotope": "209Bi", "quadrupole_coupling_size_MHz": 9.38, "highest_NQR_line_MHz": 1.56}, "Sc": {"Vzz_1e21_V_per_m2": 0.76, "asymmetry": 0.3, "isotope": "45Sc", "quadrupole_coupling_size_MHz": 4.02, "highest_NQR_line_MHz": 0.854}, "S1": {"Vzz_1e21_V_per_m2": -4.51, "asymmetry": 0.01, "isotope": "33S", "quadrupole_coupling_size_MHz": 7.56, "highest_NQR_line_MHz": 3.78}, "S2": {"Vzz_1e21_V_per_m2": -4.51, "asymmetry": 0.07, "isotope": "33S", "quadrupole_coupling_size_MHz": 7.57, "highest_NQR_line_MHz": 3.79}}}, "structure": {"cell": {"a": 7.015, "b": 12.144, "c": 7.932, "beta": 107.16}, "sites": [["Rb", "2a", 0, 0, 0], ["Rb", "4g", 0, 0.3275, 0], ["Bi", "4h", 0, 0.1661, 0.5], ["Sc", "2d", 0, 0.5, 0.5], ["S", "4i", 0.253, 0, 0.6967], ["S", "8j", 0.2211, 0.3436, 0.6942]], "relaxed_in": "r²SCAN+rVV10", "starting_structure": "a calculated one from the Alexandria database"}, "ground_state": {"method": "r²SCAN+rVV10", "program": "dft", "energy_above_hull_meV_per_atom": 4, "magnetic_order": "none"}, "notes_on_the_results": {"notes": ["By Löwdin's projections, Bi's p orbital along the axis of Vzz holds 0.73 electrons, and the two across it 0.70 each on average. These counts move charge from anions to cations, so they compare only between sites with like neighbours, and to about 0.03 electron. In our tests an imbalance of under 0.2 electron followed the gradient poorly."]}, "run_times": {"this_property": ["r²SCAN+rVV10 single point with electric field gradients (12 atoms, 135 k-points, 800 eV cutoff): 25 s on 16 vCPUs (Intel Xeon).", "r²SCAN+rVV10 single point (12 atoms, 135 k-points): 25 s on 16 vCPUs (Intel Xeon).", "Together these used 13 vCPU-minutes."]}}